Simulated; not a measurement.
{"formula": "C12H12O2S", "space_group": "P1", "property": "refractive index and optical absorption", "method": {"name": "r²SCAN+rVV10 by independent particles, moved to HSE06's gap, without excitons, local fields, phonons or spin–orbit coupling", "program": "dft", "known_error": "In our tests on three crystals of molecules or rare-gas atoms the refractive index was 6 to 9% too high, partly because their relaxed cells are denser than the measured ones."}, "notes": ["Local fields, which are strong in a molecule or a molecular ion, would lower the index most along its bonds, and can halve the birefringence, though they hardly changed a carbonate's.", "The onsets rest on HSE06's gap, which is too narrow in such crystals, and leave out excitons, which lower a real edge and so take back much of that error, or reverse it. In our two tests, that gap lay 0.3 and 0.4 eV above the measured edge of absorption.", "Coordinates of k are in the reciprocal axes of the conventional cell.", "The remaining notes are on the crystal's structure and ground state.", "In a crystal of molecules, the gap in r²SCAN+rVV10 was typically 35 to 45% narrower than by G₀W₀ in our tests."], "values": {"refractive_index_at_long_wavelengths": 1.78, "electronic_permittivity": 3.17, "refractive_index_at_589_nm": 1.83, "refractive_index_at_589_nm_by_polarisation": {"nearly perpendicular to the ab plane": 1.75, "at 9° from b": 1.82, "nearly perpendicular to the bc plane": 1.92}, "birefringence_at_long_wavelengths": 0.141, "birefringence_at_589_nm": 0.164, "abbe_number": 19, "onset_of_direct_absorption_at_1_per_μm_eV": 3.4, "onset_above_band_gap_eV": 0.09, "onset_of_direct_absorption_at_10_per_μm_eV": 4.81, "direct_absorption_at_589_nm_per_μm": 0, "efficiency_of_an_ideal_solar_cell_0.5_μm_thick_by_direct_absorption_percent": 1.6}, "structure": {"cell": {"a": 6.606, "b": 7.432, "c": 11.516, "alpha": 73.72, "beta": 79.9, "gamma": 74.74}, "sites": [["C", "1a", 0, 0, 0], ["C", "1a", -0.0188, 0.7183, 0.5223], ["C", "1a", 0.0613, 0.836, 0.4022], ["C", "1a", 0.1232, 0.6146, -0.0114], ["C", "1a", 0.1186, 0.6167, 0.6176], ["C", "1a", 0.2175, 0.7159, 0.326], ["C", "1a", 0.2346, 0.5192, 0.3479], ["C", "1a", 0.3325, 0.033, 0.7088], ["C", "1a", 0.3506, 0.8033, 0.2298], ["C", "1a", 0.3874, 0.4076, 0.2817], ["C", "1a", 0.4351, 0.0916, 0.1022], ["C", "1a", 0.4548, 0.1533, 0.6127], ["C", "1a", 0.5064, 0.6922, 0.1639], ["C", "1a", 0.5254, 0.494, 0.1915], ["C", "1a", 0.6591, 0.1288, 0.6249], ["C", "1a", 0.652, 0.8203, 0.4352], ["C", "1a", 0.7423, 0.2581, 0.8296], ["C", "1a", 0.7409, 0.9851, 0.7364], ["C", "1a", 0.7777, 0.709, 0.5371], ["C", "1a", 0.8105, 0.324, 0.9148], ["C", "1a", 0.8044, 0.0655, 0.8269], ["C", "1a", 0.7984, 0.2296, 0.5321], ["C", "1a", 0.9389, 0.1944, 0.9993], ["C", "1a", 0.9335, 0.9363, 0.9138], ["H", "1a", 0.0458, 0.5927, 0.0822], ["H", "1a", 0.0416, 0.5315, 0.7007], ["H", "1a", 0.0958, 0.9004, 0.0682], ["H", "1a", 0.1318, 0.9453, 0.4156], ["H", "1a", 0.1597, 0.4818, 0.9592], ["H", "1a", 0.1277, 0.4503, 0.4185], ["H", "1a", 0.2684, 0.6613, 0.9844], ["H", "1a", 0.2124, 0.121, 0.7612], ["H", "1a", 0.2491, 0.9577, 0.6707], ["H", "1a", 0.3769, 0.2447, 0.0954], ["H", "1a", 0.3984, 0.2541, 0.3017], ["H", "1a", 0.3796, 0.2549, 0.5362], ["H", "1a", 0.4112, 0.0567, 0.0202], ["H", "1a", 0.5054, 0.9121, 0.466], ["H", "1a", 0.6029, 0.0509, 0.1139], ["H", "1a", 0.6109, 0.7589, 0.0909], ["H", "1a", 0.6473, 0.4078, 0.1408], ["H", "1a", 0.6058, 0.7242, 0.3929], ["H", "1a", 0.6386, 0.3579, 0.7646], ["H", "1a", 0.7036, 0.6262, 0.6189], ["H", "1a", 0.7211, 0.3354, 0.4549], ["H", "1a", 0.7619, 0.4753, 0.9147], ["H", "1a", 0.8761, 0.8776, 0.7105], ["H", "1a", 0.9898, 0.2413, 0.0682], ["O", "1a", 0.3032, 0.6229, 0.6109], ["O", "1a", 0.3157, 0.9979, 0.2069], ["O", "1a", 0.9856, 0.7502, 0.9059], ["O", "1a", 0.988, 0.2011, 0.5371], ["S", "1a", 0.5253, 0.8585, 0.8038], ["S", "1a", 0.8185, 0.968, 0.3289]], "relaxed_in": "r²SCAN+rVV10", "starting_structure": "a measured one from the Crystallography Open Database"}, "ground_state": {"method": "r²SCAN+rVV10", "program": "dft", "energy_above_hull_meV_per_atom": 217, "magnetic_order": "none"}, "notes_on_the_results": {"notes": ["Every transition is moved up by 0.95 eV, which makes the least direct gap 3.40 eV, as in HSE06. The band gap in HSE06 is 3.30 eV, and without phonons nothing is absorbed between the two.", "The transition across r²SCAN+rVV10's least direct gap, at a point near k = (−0.09, 0.11, 0.49), is weak: its Kane energy 2|p|²/m is 0.07 eV, as a mean over polarisations. The first transition at that point whose mean Kane energy is 1 eV or more lies 1.75 eV higher.", "The polarisations' onsets lie close together: their spread, from where one reaches 1 per μm to where all do, is 0.04 eV.", "Up to 10 eV, the mean ε₂, smoothed by 0.1 eV, has peaks of 0.61 at 3.8 eV, 4.3 at 5.3 eV, 3.1 at 5.9 eV and 2.3 at 6.6 eV.", "The remaining notes are on the crystal's structure and ground state.", "Its volume ends 9% smaller than in the measured structure from which it began. The calculation leaves out thermal and zero-point expansion."]}, "run_times": {"this_property": ["HSE06 single point with band energies (54 atoms, 18 k-points, bands at 8 k-points): 49 s on 32 vCPUs (Intel Xeon).", "r²SCAN+rVV10 single point with independent-particle optics (54 atoms, 36 k-points, 206 bands, k·p interpolation between the k-points): 76 s on 16 vCPUs (Intel Xeon).", "r²SCAN+rVV10 single point with independent-particle optics (54 atoms, 36 k-points, 1 k-point for the optics, 70 empty bands): 56 s on 16 vCPUs (Intel Xeon).", "Together these used 61 vCPU-minutes."]}}